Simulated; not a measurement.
{"formula": "LiCuBr2", "space_group": "I-42d", "property": "spin–orbit splittings at the band edges", "method": {"name": "r²SCAN with spin–orbit coupling", "program": "dft", "known_error": "In our tests on 11 semiconductors with no atom heavier than tellurium, r²SCAN's split-off energies were typically 5% under the measured ones (in Carrier and Wei, arXiv:cond-mat/0403409), while its gaps are usually too narrow, and its spin splittings have had only one test against measurement (Sakano et al., arXiv:1205.3005)."}, "notes": ["The bands, and so the gap, were made self-consistent with spin–orbit coupling, with no atom moved.", "The remaining notes are on the crystal's structure and ground state.", "r²SCAN binds monovalent Cu in halides too weakly against divalent Cu and the metal, by 0.3 to 0.5 eV for each Cu atom in our tests against measurement. So it makes the real CuCl, CuBr and CuI unstable, and halides with less Cu too stable.", "r²SCAN puts Cu's and Ag's filled d levels too high, so such a compound's gap is typically 1 to 2 eV too narrow, and can close."], "structure": {"cell": {"a": 5.739, "c": 11.521}, "sites": [["Li", "4a", 0, 0, 0], ["Cu", "4b", 0, 0, 0.5], ["Br", "8d", 0.2601, 0.25, 0.125]], "relaxed_in": "r²SCAN", "starting_structure": "a calculated one from the Alexandria database"}, "values": {"r²SCAN_gap_without_the_coupling_eV": 2.18, "r²SCAN_gap_with_the_coupling_eV": 2.16, "valence_top_at": "Γ", "conduction_bottom_at": "Γ", "valence_spin_splitting_meV": 3, "valence_spin_splitting_coefficient_α_eV_Å": 0.05, "conduction_spin_splitting_meV": 0, "conduction_spin_splitting_coefficient_α_eV_Å": "under 0.05"}, "ground_state": {"method": "r²SCAN", "program": "dft", "energy_above_hull_meV_per_atom": 30, "magnetic_order": "none"}, "notes_on_the_results": {"notes": ["Without the coupling, the valence edge at Γ has three levels within 61 meV. With it, the second pair of levels there lies 56 meV lower than the first, and the third 67 meV lower. The closest fit to one threefold level has a split-off energy of 14 meV. That doesn't count as a value, since unrelated levels can fit so small an energy by chance.", "Without the coupling, the conduction edge isn't a threefold level that lies clear of the other bands, so it gets no split-off energy.", "Spins at the valence edge: the band's two branches lie 2.5 meV apart. The edge lies 0.025 Å⁻¹ from Γ, where time reversal makes them meet, and under 1 meV higher than the band there. Near Γ they part by 2αk, with a linear coefficient α of 0.05 eV Å across [0 0 1] and next to nothing along it. The spins turn the opposite way to k as k goes round the point, in Dresselhaus's pattern. Their component along any one axis makes up at most 50% of their squared length, with each direction of k weighted by its splitting squared. Rashba's pattern makes up 0% of the spins' squared length, with the same weights.", "Spins at the conduction edge: the band's two branches lie within 1 meV of each other. Near Γ they have no splitting that is linear in k, or one with a coefficient under 0.05 eV Å."]}, "run_times": {"this_property": ["r²SCAN+SOC single point with band energies (8 atoms, 75 k-points, with a search for the band edges over many further k-points): 21 s on 16 vCPUs (Intel Xeon)."]}}